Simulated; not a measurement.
{"material": "amorphous Ge₃₀Se₄₂Te₂₈", "family": "selector and phase-change alloys", "design": {"base": "Se", "second": "Te", "second_percent": 28, "third": "Ge", "third_percent": 30, "fourth": null, "fourth_percent": 0}, "nominal_atomic_percent": {"Ge": 30.0, "Se": 42.0, "Te": 28.0}, "method": "One cell of this glass, which learned potentials quenched from the melt and DFT then relaxed. One cell's values scatter about the glass's. The melts were cooled under a load, which was chosen to bring six trial glasses near their measured densities. So fast a quench leaves more disorder than a real glass has, and the composition may really crystallise or unmix. VASP then calculated the cells in r²SCAN+rVV10 at one k-point, without spin. A cell counts as relaxed if no force is over 0.15 eV/Å. A learned potential proposes how the ions follow a strain or a field, and directions in which it slides are pinned. That can leave one cell's modulus a fifth too high. The moduli are Voigt's averages, an upper bound. Neighbours are counted within 0.4 Å of the sum of their covalent radii but not across four-membered rings, and their means are over the atoms. The mean bond length averages each kind of bond's median. The formation energy is from the elements' crystals and molecules, whose runs had their own cutoff and k-meshes, with no correction. The electrons' responses are plain r²SCAN's. The spectrum is of independent electrons on a finer mesh, with the empty bands raised by HSE06's shift. Tauc's line is fitted where α is 100,000 to 400,000 per cm. The index is at 1550 nm, from that spectrum alone. The index leaves out the defects' absorption, below the Tauc gap or under 0.25 eV in r²SCAN. A nearly gapless cell's index can be a fifth from the others'.", "check_against_measurements": {"summary": "Against measurements on chalcogenide films and glasses, this method's mean error, and its root-mean-square error in a change, were: density 3% low and 4% (32 cases, and 1 with no value); Young's modulus 14% low and 20% (32 cases); index 7% high and 11% (18 cases); dielectric constant κ 4% high and 24% (8 cases, and 2 with no value); Tauc gap 22% low and 29% (27 cases). Over amorphous materials of all sorts, they were 1% high and 2% for 50 bond lengths, and 1% high and 13% for 53 coordination numbers. Between like materials the Tauc gap did no better than predicting no change. There were too few cases to judge dielectric constant κ. No formation energy or thermal conductivity was compared.", "properties": {"density": {"bar": "met", "least_change_taken_as_resolved": "10%"}, "Young's modulus": {"bar": "missed, with an error in a change of 20%, against a bar of 13% and 44% for predicting no change", "least_change_taken_as_resolved": "22%"}, "refractive index": {"bar": "missed, with an error in a change of 11%, against a bar of 3.5% and 22% for predicting no change", "least_change_taken_as_resolved": "13%"}, "mean bond length": {"bar": "missed, with an error in a change of 2.7% among films, against a bar of 2% and 22% for predicting no change", "least_change_taken_as_resolved": "4%"}, "mean coordination number": {"bar": "missed, with an error in a change of 13% (15% among films), against a bar of 10% and 69% for predicting no change", "least_change_taken_as_resolved": "17%"}}, "failed": {"Tauc gap, between like materials": "an error in a change of 29%, against a bar of 9% and 24% for predicting no change"}}, "atoms_in_the_cell": {"Ge": 30, "Se": 42, "Te": 28}, "density_g_per_cm3": 4.775, "youngs_modulus_gpa": 18.672, "mean_coordination": 2.62, "mean_bond_length_angstrom": 2.497, "formation_energy_ev_per_atom": -0.083, "bulk_modulus_gpa": 14.989, "shear_modulus_gpa": 7.224, "failures": [], "structure_from_the_learned_potential": {"cubic_cell_side_angstrom": 14.668, "positions_angstrom": {"Ge": [[13.431, 0.685, 6.218], [8.535, 10.928, 9.028], [14.266, 14.398, 12.441], [0.536, 12.165, 3.89], [2.061, 2.21, 14.577], [12.236, 3.647, 6.219], [8.094, 1.051, 1.751], [11.267, 5.808, 13.315], [5.713, 4.303, 6.623], [1.817, 10.774, 0.7], [5.984, 5.7, 3.008], [9.733, 10.439, 13.81], [13.617, 6.464, 4.443], [1.015, 8.631, 6.736], [4.68, 2.676, 1.408], [3.702, 12.639, 0.62], [11.739, 9.778, 9.195], [6.108, 9.651, 10.643], [3.686, 12.996, 5.648], [9.314, 3.336, 11.641], [3.037, 0.97, 7.592], [5.092, 2.335, 10.127], [7.294, 8.676, 4.383], [6.221, 11.284, 13.833], [9.264, 3.313, 8.179], [0.009, 11.861, 7.516], [0.605, 0.666, 9.578], [9.437, 8.694, 11.786], [2.169, 4.256, 11.491], [4.136, 6.619, 9.171]], "Se": [[5.222, 4.953, 0.91], [8.333, 5.384, 3.09], [11.787, 4.966, 0.794], [11.926, 11.311, 14.104], [13.529, 7.329, 6.631], [9.831, 2.521, 2.451], [10.19, 1.177, 8.787], [2.844, 11.621, 3.899], [12.093, 4.691, 4.1], [10.972, 9.423, 6.938], [8.987, 10.075, 3.396], [8.082, 4.403, 9.895], [6.023, 6.462, 7.664], [11.248, 1.54, 5.69], [6.101, 1.581, 2.947], [1.092, 5.583, 4.004], [11.489, 1.147, 1.511], [8.342, 12.317, 13.4], [11.551, 4.15, 11.656], [13.074, 8.117, 2.804], [2.461, 2.607, 2.232], [2.672, 2.001, 10.956], [5.69, 8.021, 2.74], [1.219, 4.279, 13.678], [3.55, 0.601, 5.19], [9.034, 6.686, 13.201], [14.423, 11.428, 1.801], [5.639, 11.232, 1.417], [7.674, 1.197, 14.072], [10.474, 11.472, 10.296], [4.308, 1.743, 13.933], [4.433, 12.384, 12.852], [6.449, 9.03, 12.911], [4.0, 3.385, 8.021], [4.555, 4.582, 4.568], [11.01, 4.89, 7.811], [6.622, 11.891, 10.012], [1.157, 13.346, 11.016], [8.0, 8.555, 9.519], [13.688, 1.653, 11.235], [13.961, 10.869, 5.452], [11.397, 7.783, 10.47]], "Te": [[1.876, 6.124, 7.861], [9.184, 8.781, 1.107], [0.41, 5.677, 10.175], [14.479, 0.007, 3.921], [13.007, 13.733, 8.199], [8.556, 13.301, 2.527], [13.923, 6.57, 0.943], [3.803, 9.173, 9.575], [11.795, 13.569, 12.859], [14.274, 10.086, 9.416], [2.29, 7.775, 4.511], [5.797, 9.671, 6.31], [2.534, 12.487, 7.988], [2.496, 8.316, 12.927], [13.004, 7.715, 13.06], [5.153, 14.638, 8.821], [0.543, 0.147, 0.163], [14.588, 2.861, 7.044], [9.397, 11.432, 6.631], [0.748, 10.446, 12.985], [7.749, 2.772, 6.156], [9.179, 0.81, 11.117], [8.552, 6.566, 5.328], [2.249, 8.13, 1.057], [4.481, 5.51, 11.503], [11.3, 13.722, 2.954], [7.92, 3.775, 13.758], [6.2, 12.316, 5.652]]}}, "structure_relaxed_by_dft": {"cubic_cell_side_angstrom": 14.664, "positions_angstrom": {"Ge": [[13.358, 0.645, 6.287], [8.499, 11.022, 9.125], [14.294, 14.24, 12.481], [0.477, 12.085, 3.926], [2.034, 2.212, 14.489], [12.241, 3.659, 6.241], [8.13, 1.071, 1.732], [11.305, 5.79, 13.296], [5.796, 4.364, 6.571], [1.927, 10.738, 0.717], [5.96, 5.732, 2.95], [9.734, 10.361, 13.813], [13.632, 6.483, 4.447], [0.972, 8.683, 6.74], [4.672, 2.694, 1.348], [3.752, 12.684, 0.726], [11.711, 9.854, 9.25], [6.092, 9.695, 10.748], [3.71, 13.019, 5.644], [9.331, 3.317, 11.636], [2.976, 1.114, 7.392], [5.001, 2.333, 10.071], [7.284, 8.737, 4.278], [6.255, 11.301, 13.917], [9.25, 3.321, 8.173], [0.07, 11.795, 7.465], [0.371, 0.482, 9.517], [9.474, 8.655, 11.826], [2.14, 4.249, 11.417], [4.199, 6.623, 9.127]], "Se": [[5.175, 4.988, 0.859], [8.324, 5.419, 3.04], [11.763, 4.979, 0.773], [11.897, 11.206, 14.246], [13.51, 7.354, 6.631], [9.887, 2.514, 2.444], [10.223, 1.227, 8.813], [2.786, 11.486, 4.063], [12.171, 4.663, 4.089], [10.837, 9.485, 7.027], [9.053, 10.011, 3.233], [8.067, 4.409, 9.899], [6.096, 6.53, 7.608], [11.234, 1.567, 5.657], [6.073, 1.521, 2.864], [1.128, 5.599, 4.079], [11.539, 1.074, 1.591], [8.402, 12.264, 13.448], [11.562, 4.14, 11.615], [13.076, 8.121, 2.798], [2.436, 2.63, 2.149], [2.574, 2.021, 10.742], [5.639, 8.061, 2.692], [1.102, 4.227, 13.558], [3.549, 0.592, 5.005], [9.042, 6.656, 13.179], [14.491, 11.422, 1.767], [5.7, 11.297, 1.512], [7.609, 1.207, 14.039], [10.464, 11.54, 10.395], [4.296, 1.824, 13.821], [4.524, 12.525, 12.967], [6.467, 9.037, 12.999], [4.075, 3.458, 7.932], [4.584, 4.595, 4.539], [10.938, 4.945, 7.75], [6.541, 11.952, 10.094], [1.136, 13.245, 10.976], [8.02, 8.62, 9.651], [13.576, 1.46, 11.29], [13.786, 10.83, 5.415], [11.375, 7.809, 10.489]], "Te": [[1.886, 6.167, 7.87], [9.145, 8.577, 1.043], [0.451, 5.835, 10.211], [14.505, 14.627, 4.025], [12.9, 13.579, 8.172], [8.614, 13.333, 2.51], [13.965, 6.596, 0.941], [3.843, 9.169, 9.587], [11.839, 13.469, 13.0], [14.238, 10.082, 9.431], [2.279, 7.838, 4.506], [5.893, 9.72, 6.295], [2.666, 12.701, 8.055], [2.653, 8.254, 12.987], [13.008, 7.762, 13.062], [5.054, 14.597, 8.671], [0.633, 0.072, 0.163], [14.519, 2.8, 7.223], [9.37, 11.56, 6.727], [0.775, 10.284, 13.038], [7.768, 2.755, 6.12], [9.08, 0.81, 11.087], [8.556, 6.641, 5.251], [2.246, 8.058, 1.124], [4.531, 5.386, 11.409], [11.364, 13.705, 3.102], [7.866, 3.74, 13.721], [6.24, 12.365, 5.583]]}}, "run_times": ["melt and quench on a learned NEP in LAMMPS, and an anneal on PET-MAD-S 1.6, 6 runs (100 atoms): 816 to 1,136 s each on 4 vCPUs (AMD EPYC, Intel Xeon).", "r²SCAN+rVV10 relaxation in VASP, 6 runs (100 atoms): 544 to 1,751 s each on 16 vCPUs (AMD EPYC, Intel Xeon).", "r²SCAN response to a field in VASP, 4 runs (100 atoms): 1,873 to 3,301 s each on 16 vCPUs (AMD EPYC).", "r²SCAN+rVV10 force constants in VASP, 4 runs (100 atoms): 467 to 850 s each on 16 vCPUs (AMD EPYC, Intel Xeon).", "r²SCAN+rVV10 elastic constants in VASP, 6 runs (100 atoms): 716 to 2,013 s each on 16 vCPUs (AMD EPYC, Intel Xeon).", "HSE06 levels in VASP, 4 runs (100 atoms): 177 to 261 s each on 16 vCPUs (AMD EPYC, Intel Xeon).", "r²SCAN optical spectrum in VASP, 4 runs (100 atoms): 427 to 815 s each on 16 vCPUs (AMD EPYC)."]}